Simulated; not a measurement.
{"formula": "Ca2AcCuS4", "space_group": "Cmcm", "property": "spin–orbit splittings at the band edges", "method": {"name": "r²SCAN with spin–orbit coupling", "program": "dft", "known_error": "In our tests on 11 semiconductors with no atom heavier than tellurium, r²SCAN's split-off energies were typically 5% under the measured ones (in Carrier and Wei, arXiv:cond-mat/0403409), while its gaps are usually too narrow, and its spin splittings have had only one test against measurement (Sakano et al., arXiv:1205.3005)."}, "notes": ["The bands, and so the gap, were made self-consistent with spin–orbit coupling, with no atom moved.", "The crystal has an inversion, which with time reversal keeps every level twofold, so no band's spins are split.", "Coordinates of k are in the reciprocal axes of the conventional cell.", "The remaining notes are on the crystal's structure and ground state.", "r²SCAN puts Cu's and Ag's filled d levels too high, so such a compound's gap is typically 0.6 to 1.1 eV too narrow, and can close."], "structure": {"cell": {"a": 4.024, "b": 13.132, "c": 13.746}, "sites": [["Ca", "8f", 0, 0.3687, 0.0574], ["Cu", "4c", 0, 0.8456, 0.25], ["Ac", "4c", 0, 0.112, 0.25], ["S", "4a", 0, 0, 0], ["S", "4c", 0, 0.4412, 0.25], ["S", "8f", 0, 0.2731, 0.6236]], "relaxed_in": "r²SCAN", "starting_structure": "a calculated one from the Alexandria database"}, "values": {"r²SCAN_gap_without_the_coupling_eV": 1.54, "r²SCAN_gap_with_the_coupling_eV": 1.55, "valence_top_at": "Γ", "conduction_bottom_at": "zone-boundary point k = (0, 1, 0)", "valence_spin_splitting_meV": 0, "valence_spin_splitting_coefficient_α_eV_Å": 0, "conduction_spin_splitting_meV": 0, "conduction_spin_splitting_coefficient_α_eV_Å": 0}, "ground_state": {"method": "r²SCAN", "program": "dft", "energy_above_hull_meV_per_atom": 16, "magnetic_order": "none"}, "notes_on_the_results": {"notes": ["Without the coupling, neither edge is a threefold level that lies clear of the other bands, so no split-off energy is given."]}, "run_times": {"this_property": ["r²SCAN+SOC single point with band energies (16 atoms, 24 k-points, with a search for the band edges over many further k-points): 3.8 min on 16 vCPUs (AMD EPYC)."]}}